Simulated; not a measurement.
{"material": "amorphous SiO₂/largely crystalline HfO₂ with an oxide layer of 50% Ag and 50% Mg", "family": "dipole layers between amorphous silica and largely crystalline hafnia", "design": {"dopant": "Mg", "codopant": "Ag", "share": 50}, "added_cations_1e14_per_cm2": {"Ag": 3.63, "Mg": 3.63}, "method": "Learned potentials made this structure. NEP89 quenched the two films, and PET-MAD relaxed them, and then, with every mass set to 25 u, melted the middle of the stack at 5000 K, held it at 3200 K for 4.5 ps, cooled it to 1400 K in 9 ps and then to 100 K, and relaxed it. r²SCAN at 500 eV (PAW, Γ point, dipole correction) then relaxed it for up to 12 steps, towards 0.12 eV/Å. Atoms tagged 0 stayed where the potentials put them, and those tagged 2 moved as one body. The undoped stacks' and crystalline oxides' values were calculated beforehand in the DFT code, with the same PAW files. A threshold shift is the vacuum step of a blank, which is the same stack with a layer of HfO₂, less this stack's.", "check_against_measurements": "This method missed its check: for six elements, differences between mean shifts were 0.32 V off, where 0.25 was allowed and predicting no change gives 0.44. That supports a large change's direction, and not its size. The other quantities are unchecked. No measured shift was compared for Ag.", "limits": "There is no silicon channel, gate metal or fixed charge, and the layer was put at the interface by hand. The potentials have no explicit long-range electrostatics. PET-MAD's energies favour large dipoles more than r²SCAN's do, so it probably exaggerates differences between layers. The slab's free faces can set its gap. The melt's height is fixed by an assumed volume for each oxide, which the added thickness mostly repeats.", "note": "This is one small glass. Its step scatters from glass to glass by 0.6 to 1.2 V, depending on the layer, so only the mean of many is a prediction. A state's shares are as the DFT code divides it among the atoms, and another division would give other shares.", "zero_of_the_shifts": "The blank only adds HfO₂ to HfO₂, which should shift nothing, yet its vacuum step lies 0.26 ± 0.05 V from that of the stack with no layer, for an unknown cause. So the zero of these shifts is unsure by about that much, and those from the blank were mostly more negative than the measured ones.", "threshold_shift_of_all_cells_V": {"mean": -0.776, "standard_error": 0.081, "cells": 123, "mean_from_the_stack_with_no_layer": -0.506}, "r2SCAN": {"vacuum_step_hafnia_less_silica_eV": -2.216, "slab_gap_eV": 3.033, "highest_filled_state_shares": {"O": 0.35, "Si": 0.01, "Hf": 0.01, "Ag": 0.62, "Mg": 0.0}, "lowest_empty_state_shares": {"O": 0.46, "Si": 0.02, "Hf": 0.18, "Ag": 0.28, "Mg": 0.06}, "threshold_shift_V": 0.788, "largest_force_left_eV_per_angstrom": 0.113, "dopants": {"Ag": {"effective_coordination_number": 2.42, "oxygen_bond_angstrom": 2.181, "share_of_its_oxygens_on_Si": 0.44, "share_of_its_oxygens_on_Hf": 0.67}, "Mg": {"effective_coordination_number": 3.97, "oxygen_bond_angstrom": 1.989, "share_of_its_oxygens_on_Si": 0.71, "share_of_its_oxygens_on_Hf": 0.65}}, "Si_O_Si_bridges": 40, "oxygens_on_one_Si": 16, "O_O_bonds": 0}, "structure_from_the_learned_potentials": {"cell_angstrom": [10.5, 10.5, 28.0], "elements": "O Si Si Si O O O Si O O O Si Si O Si O Si Si Si O Si O O Si O O O Si Si O O O O O Si O O Si O O Si O O O O Si O O Si O O O O Si O Si O O O Si Si O O Si O O O O O O O O O O O O O O O Hf O O O Hf O O O Hf O O Hf O Hf O O O O Hf O O O Hf O O Hf O O Hf Hf Hf O O O Hf O Hf O O O O O Hf Hf Hf Hf O O O Hf Hf O O Hf O O O Hf Hf Hf O Hf O O O O O Ag O Mg Ag Ag O Mg Mg O Ag O Mg", "tags": "00111100000110111001000110100110001110100111110011010100111110001101111012212111111212121221211121122221122121122121221212122111122212221121222111111111111111", "positions_angstrom": [[3.377, 3.662, 5.69], [4.443, 4.417, 6.674], [7.264, 6.722, 8.756], [1.505, 8.306, 14.056], [8.619, 6.228, 14.757], [0.128, 7.504, 13.611], [4.053, 10.207, 8.139], [3.452, 9.07, 7.136], [10.32, 10.194, 5.504], [0.429, 7.787, 6.787], [9.6, 4.135, 7.002], [7.619, 6.402, 11.68], [4.899, 0.155, 9.471], [0.727, 4.237, 5.047], [6.482, 4.214, 13.435], [1.232, 8.928, 15.584], [9.496, 7.854, 10.159], [1.226, 7.245, 8.136], [0.24, 4.218, 8.12], [5.015, 4.98, 13.614], [5.361, 7.169, 6.619], [0.87, 9.965, 7.959], [9.397, 2.346, 5.013], [7.88, 10.299, 10.199], [0.688, 1.132, 9.934], [4.699, 8.564, 6.232], [8.835, 2.556, 12.723], [9.644, 3.925, 5.415], [10.428, 0.563, 8.634], [2.024, 9.278, 12.958], [8.909, 0.231, 9.052], [4.219, 6.012, 6.552], [7.773, 5.666, 7.646], [6.551, 6.678, 5.627], [1.009, 2.653, 10.402], [4.885, 1.778, 9.44], [10.473, 3.646, 9.61], [0.819, 9.331, 6.459], [6.241, 2.766, 12.719], [2.749, 7.837, 7.974], [1.814, 3.294, 5.893], [8.527, 7.719, 8.855], [7.02, 3.905, 14.913], [2.466, 7.043, 14.501], [7.498, 5.016, 12.489], [3.4, 2.026, 14.592], [6.019, 4.172, 6.282], [0.948, 5.666, 8.232], [7.474, 1.668, 12.72], [6.438, 10.026, 9.462], [9.992, 1.498, 7.381], [8.806, 9.141, 10.92], [1.41, 1.772, 5.483], [4.113, 3.216, 9.628], [2.364, 9.515, 6.008], [7.235, 5.285, 6.137], [7.055, 7.533, 12.683], [2.548, 2.866, 10.062], [0.51, 7.822, 9.55], [10.226, 3.23, 13.126], [10.085, 6.059, 14.068], [4.112, 3.984, 8.199], [5.928, 7.349, 8.147], [10.37, 1.303, 5.799], [6.849, 6.253, 10.249], [0.834, 2.752, 12.009], [1.483, 3.366, 7.491], [7.493, 0.89, 11.31], [4.204, 10.086, 10.818], [9.184, 6.649, 11.214], [4.608, 4.098, 10.83], [8.346, 4.826, 5.02], [5.286, 7.838, 14.854], [3.46, 5.357, 21.169], [10.459, 0.106, 21.166], [8.668, 6.698, 19.337], [6.958, 7.884, 20.979], [5.261, 1.25, 19.403], [2.006, 2.37, 17.261], [3.712, 5.546, 18.229], [5.198, 6.578, 19.286], [0.275, 5.557, 15.476], [2.414, 0.865, 15.12], [10.46, 3.883, 22.555], [1.589, 1.418, 19.434], [8.708, 2.589, 22.926], [4.385, 3.61, 18.282], [1.709, 1.22, 21.449], [3.538, 7.52, 17.202], [5.208, 7.842, 22.934], [3.46, 3.882, 22.552], [6.83, 1.571, 17.149], [5.211, 1.219, 21.449], [8.671, 1.4, 19.34], [2.482, 5.269, 16.662], [8.317, 9.261, 18.674], [3.458, 2.63, 20.966], [1.63, 0.069, 16.742], [5.62, 9.204, 18.63], [1.713, 5.029, 22.986], [3.459, 0.104, 21.163], [8.709, 6.475, 21.466], [1.708, 2.589, 22.92], [3.371, 0.03, 17.858], [1.285, 3.768, 15.98], [8.71, 10.286, 22.983], [10.46, 5.359, 21.173], [8.97, 5.74, 16.787], [10.458, 9.139, 22.562], [10.075, 8.308, 18.944], [0.044, 2.832, 14.653], [5.209, 2.588, 22.921], [10.452, 2.634, 20.968], [4.219, 6.276, 15.067], [5.21, 5.028, 22.984], [6.896, 7.623, 18.675], [10.45, 7.886, 20.98], [8.707, 7.843, 22.941], [7.478, 7.195, 16.833], [6.958, 2.632, 20.966], [10.262, 4.863, 13.01], [8.709, 1.222, 21.452], [6.006, 3.406, 16.56], [5.212, 6.471, 21.462], [6.961, 3.881, 22.554], [10.309, 7.146, 17.416], [2.229, 6.592, 19.269], [5.096, 5.321, 16.576], [6.938, 0.391, 18.665], [3.459, 9.137, 22.558], [6.961, 5.357, 21.171], [1.71, 10.284, 22.98], [10.396, 2.232, 18.62], [5.208, 10.284, 22.981], [1.707, 7.843, 22.933], [8.711, 5.03, 22.987], [3.446, 1.908, 18.742], [3.422, 8.6, 18.81], [6.96, 9.137, 22.56], [1.397, 9.114, 18.467], [1.71, 6.472, 21.463], [6.96, 0.104, 21.166], [3.457, 7.882, 20.978], [7.589, 4.451, 17.382], [2.716, 3.537, 14.498], [10.271, 3.92, 17.545], [5.696, 10.0, 14.608], [7.391, 0.689, 13.983], [3.935, 3.609, 12.508], [5.526, 8.775, 11.898], [8.762, 1.146, 15.64], [10.325, 0.81, 17.216], [1.565, 7.068, 16.523], [7.171, 7.483, 14.7], [3.686, 1.708, 13.025], [7.389, 3.827, 19.293], [4.692, 2.208, 15.547], [2.961, 0.152, 12.145]]}, "structure_after_r2SCAN": {"cell_angstrom": [10.5, 10.5, 28.0], "elements": "O Si Si Si O O O Si O O O Si Si O Si O Si Si Si O Si O O Si O O O Si Si O O O O O Si O O Si O O Si O O O O Si O O Si O O O O Si O Si O O O Si Si O O Si O O O O O O O O O O O O O O O Hf O O O Hf O O O Hf O O Hf O Hf O O O O Hf O O O Hf O O Hf O O Hf Hf Hf O O O Hf O Hf O O O O O Hf Hf Hf Hf O O O Hf Hf O O Hf O O O Hf Hf Hf O Hf O O O O O Ag O Mg Ag Ag O Mg Mg O Ag O Mg", "tags": "00111100000110111001000110100110001110100111110011010100111110001101111012212111111212121221211121122221122121122121221212122111122212221121222111111111111111", "positions_angstrom": [[3.377, 3.662, 5.69], [4.443, 4.417, 6.674], [7.272, 6.722, 8.752], [1.842, 8.12, 14.094], [8.942, 6.15, 14.749], [0.482, 7.331, 13.596], [4.053, 10.207, 8.139], [3.452, 9.07, 7.136], [10.32, 10.194, 5.504], [0.429, 7.787, 6.787], [9.6, 4.135, 7.002], [7.749, 6.355, 11.664], [4.952, 0.126, 9.44], [0.727, 4.237, 5.047], [6.776, 4.174, 13.494], [1.546, 8.727, 15.621], [9.532, 7.852, 10.136], [1.226, 7.245, 8.136], [0.24, 4.218, 8.12], [5.317, 4.914, 13.704], [5.361, 7.169, 6.619], [0.87, 9.965, 7.959], [9.397, 2.346, 5.013], [7.912, 10.268, 10.181], [0.653, 1.103, 9.952], [4.699, 8.564, 6.232], [9.061, 2.459, 12.689], [9.644, 3.925, 5.415], [10.428, 0.563, 8.634], [2.373, 9.104, 13.016], [8.916, 0.195, 9.024], [4.219, 6.012, 6.552], [7.773, 5.666, 7.646], [6.551, 6.678, 5.627], [1.101, 2.602, 10.361], [4.993, 1.747, 9.405], [10.548, 3.629, 9.626], [0.819, 9.331, 6.459], [6.465, 2.746, 12.761], [2.749, 7.837, 7.974], [1.814, 3.294, 5.893], [8.54, 7.715, 8.852], [7.377, 3.822, 14.936], [2.799, 6.86, 14.557], [7.726, 4.968, 12.482], [3.783, 1.802, 14.64], [6.019, 4.172, 6.282], [0.948, 5.666, 8.232], [7.675, 1.615, 12.715], [6.483, 9.985, 9.44], [9.992, 1.498, 7.381], [8.84, 9.121, 10.919], [1.41, 1.772, 5.483], [4.163, 3.156, 9.596], [2.364, 9.515, 6.008], [7.235, 5.285, 6.137], [7.193, 7.469, 12.689], [2.618, 2.708, 9.93], [0.539, 7.842, 9.54], [10.467, 3.102, 13.109], [10.392, 5.912, 14.055], [4.112, 3.984, 8.199], [5.928, 7.349, 8.147], [10.37, 1.303, 5.799], [6.922, 6.223, 10.26], [1.06, 2.646, 11.986], [1.483, 3.366, 7.491], [7.55, 0.859, 11.306], [4.29, 10.021, 10.785], [9.294, 6.627, 11.18], [4.636, 4.004, 10.834], [8.346, 4.826, 5.02], [5.642, 7.767, 14.962], [3.863, 5.2, 21.186], [10.862, -0.051, 21.182], [9.058, 6.534, 19.371], [7.362, 7.728, 20.995], [5.66, 1.07, 19.42], [2.359, 2.139, 17.242], [4.082, 5.328, 18.251], [5.557, 6.429, 19.296], [0.587, 5.354, 15.444], [2.856, 0.593, 15.159], [10.863, 3.726, 22.571], [1.993, 1.246, 19.449], [9.111, 2.433, 22.942], [4.758, 3.402, 18.292], [2.112, 1.063, 21.465], [3.916, 7.302, 17.191], [5.612, 7.685, 22.951], [3.863, 3.725, 22.568], [7.232, 1.413, 17.174], [5.614, 1.062, 21.465], [9.07, 1.216, 19.361], [2.796, 5.054, 16.728], [8.708, 9.078, 18.683], [3.861, 2.474, 20.982], [2.0, -0.15, 16.77], [6.005, 9.019, 18.65], [2.116, 4.873, 23.002], [3.862, -0.053, 21.179], [9.112, 6.318, 21.482], [2.112, 2.432, 22.936], [3.765, -0.192, 17.877], [1.621, 3.571, 15.976], [9.113, 10.129, 22.999], [10.863, 5.202, 21.19], [9.309, 5.579, 16.758], [10.861, 8.982, 22.578], [10.465, 8.119, 18.947], [0.34, 2.683, 14.622], [5.612, 2.431, 22.937], [10.855, 2.478, 20.984], [4.578, 6.217, 15.172], [5.613, 4.872, 23.001], [7.287, 7.447, 18.7], [10.853, 7.729, 20.996], [9.11, 7.686, 22.957], [7.844, 7.036, 16.855], [7.361, 2.476, 20.983], [10.48, 4.731, 12.983], [9.112, 1.066, 21.468], [6.376, 3.248, 16.58], [5.615, 6.314, 21.479], [7.364, 3.725, 22.57], [10.666, 6.935, 17.432], [2.618, 6.414, 19.292], [5.449, 5.147, 16.625], [7.337, 0.224, 18.674], [3.862, 8.981, 22.574], [7.364, 5.201, 21.187], [2.114, 10.128, 22.996], [10.792, 2.03, 18.615], [5.611, 10.128, 22.997], [2.11, 7.686, 22.949], [9.114, 4.874, 23.003], [3.84, 1.685, 18.721], [3.853, 8.385, 18.813], [7.363, 8.98, 22.577], [1.795, 8.896, 18.47], [2.113, 6.315, 21.479], [7.363, -0.052, 21.182], [3.86, 7.726, 20.994], [7.958, 4.296, 17.406], [3.054, 3.284, 14.54], [10.64, 3.703, 17.546], [6.039, 9.864, 14.541], [7.644, 0.649, 13.988], [4.324, 3.426, 12.582], [5.636, 8.688, 11.844], [9.146, 0.956, 15.581], [10.688, 0.592, 17.226], [1.913, 6.864, 16.556], [7.513, 7.424, 14.684], [4.071, 1.506, 13.072], [7.801, 3.619, 19.296], [5.074, 2.04, 15.588], [3.169, 0.057, 12.201]]}, "run_times": ["melt and quench of 2 cells with the learned potential PET-MAD, 64 runs (158 atoms): 2,712 to 5,168 s each on 4 vCPUs (AMD EPYC, Intel Xeon).", "r²SCAN relaxation, 124 runs (158 atoms): 103 to 993 s each on 16 vCPUs (AMD EPYC, Intel Xeon).", "HSE06 single point, 3 runs (158 atoms): 887 to 1,082 s each on 16 vCPUs (Intel Xeon)."]}